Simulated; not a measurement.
{"material": "amorphous Ga₅₉Sn₃₃In₈ oxide", "family": "amorphous oxide semiconductors", "design": {"base": "Ga", "second": "In", "second_percent": 8, "third": "Sn", "third_percent": 33, "fourth": null, "fourth_percent": 0}, "nominal_atomic_percent": {"Ga": 22.14, "In": 3.0, "O": 62.48, "Sn": 12.38}, "method": "One cell of this glass, which learned potentials quenched from the melt and DFT then relaxed. One cell's values scatter about the glass's. Springs kept the hot anions from pairing. So fast a quench leaves more disorder than a real glass has, and the composition may really crystallise or unmix. VASP then calculated the cells in r²SCAN+rVV10 at one k-point, without spin. A cell counts as relaxed if no force is over 0.15 eV/Å. A learned potential proposes how the ions follow a strain or a field, and directions in which it slides are pinned. That can leave one cell's modulus a fifth too high. The moduli are Voigt's averages, an upper bound. Neighbours are counted within 1.32 times the cation's usual distance to its three nearest anions, and their means are over the cations. The mean bond length averages each kind of bond's median. The formation energy is from the elements' crystals and molecules, whose runs had their own cutoff and k-meshes, with no correction. The electrons' responses are plain r²SCAN's. The spectrum is of independent electrons on a finer mesh, with the empty bands raised by HSE06's shift. Tauc's line is fitted where α is 30,000 to 200,000 per cm, and no gap is given where it ends well below the cells' lowest transitions. The index is at 633 nm, from ε∞ in a finite field, with that spectrum's dispersion.", "check_against_measurements": {"summary": "Against measurements on dense films and bulk glasses of oxides and oxynitrides, this method's mean error, and its root-mean-square error in a change, were: density 1% low and 5% (45 cases); Young's modulus 18% low and 21% (29 cases); index 1% high and 3% (34 cases); dielectric constant κ 3% low and 37% (76 cases); Tauc gap 13% low and 23% (31 cases, and 1 with no value). Over amorphous materials of all sorts, they were 1% high and 2% for 50 bond lengths, and 1% high and 13% for 53 coordination numbers. No formation energy or thermal conductivity was compared.", "properties": {"density": {"bar": "met", "least_change_taken_as_resolved": "12%"}, "Young's modulus": {"bar": "missed, with an error in a change of 21% (23% among films), against a bar of 11% and 64% for predicting no change", "least_change_taken_as_resolved": "26%"}, "refractive index": {"bar": "missed, with an error in a change of 4.1% among films, against a bar of 3.5% and 19% for predicting no change", "least_change_taken_as_resolved": "7%"}, "dielectric constant κ": {"bar": "missed, with an error in a change of 37% (45% among films), against a bar of 15% and 90% for predicting no change", "least_change_taken_as_resolved": "57%"}, "mean bond length": {"bar": "missed, with an error in a change of 2.7% among films, against a bar of 2% and 22% for predicting no change", "least_change_taken_as_resolved": "4%"}, "mean coordination number": {"bar": "missed, with an error in a change of 13% (15% among films), against a bar of 10% and 69% for predicting no change", "least_change_taken_as_resolved": "17%"}}}, "atoms_in_the_cell": {"Ga": 21, "In": 3, "O": 60, "Sn": 12}, "density_g_per_cm3": 5.828, "youngs_modulus_gpa": 121.07, "mean_coordination": 5.056, "mean_bond_length_angstrom": 1.991, "formation_energy_ev_per_atom": -1.884, "bulk_modulus_gpa": 114.109, "shear_modulus_gpa": 45.75, "failures": [], "structure_from_the_learned_potential": {"cubic_cell_side_angstrom": 10.634, "positions_angstrom": {"Ga": [[2.65, 4.314, 7.874], [6.013, 0.412, 3.695], [3.01, 1.803, 9.494], [8.378, 4.997, 9.478], [7.749, 7.033, 7.093], [0.689, 3.579, 5.161], [1.155, 7.52, 8.226], [8.709, 3.738, 2.961], [4.707, 6.15, 6.965], [9.234, 1.693, 10.425], [5.057, 2.113, 6.4], [1.307, 10.193, 10.057], [5.598, 4.45, 3.672], [9.932, 8.906, 2.763], [7.569, 6.681, 2.278], [3.338, 1.908, 3.727], [1.461, 9.314, 5.219], [5.186, 5.114, 9.978], [4.361, 10.391, 0.865], [3.172, 7.525, 0.172], [9.748, 2.758, 7.812]], "In": [[6.027, 2.705, 0.977], [4.841, 9.193, 6.35], [6.16, 8.198, 9.427]], "O": [[0.49, 0.262, 5.672], [2.934, 10.21, 6.11], [2.139, 6.02, 0.602], [9.086, 5.563, 2.52], [4.39, 4.921, 8.37], [8.049, 9.511, 9.629], [1.34, 5.705, 8.55], [2.184, 1.031, 2.683], [10.246, 2.693, 3.903], [0.698, 5.356, 4.66], [4.787, 2.063, 9.922], [10.295, 8.604, 8.664], [4.41, 7.191, 5.354], [4.846, 6.863, 10.451], [5.366, 10.045, 9.974], [5.904, 6.264, 3.069], [8.866, 2.369, 6.171], [7.426, 7.596, 0.744], [4.489, 4.221, 0.779], [5.579, 9.316, 4.186], [10.049, 0.084, 3.104], [2.208, 3.475, 9.518], [4.622, 7.777, 7.898], [8.417, 4.676, 4.715], [9.26, 1.064, 8.528], [8.745, 4.382, 7.772], [2.053, 8.477, 9.668], [9.302, 2.543, 1.567], [9.343, 6.96, 6.329], [9.939, 3.336, 9.691], [3.467, 2.416, 7.431], [3.212, 6.115, 3.213], [5.695, 3.678, 5.336], [2.651, 8.442, 4.053], [0.111, 0.707, 0.334], [9.788, 5.905, 10.372], [2.199, 2.531, 5.037], [3.065, 5.216, 6.285], [6.867, 4.425, 10.305], [4.697, 1.254, 4.758], [0.225, 8.09, 4.164], [8.418, 7.92, 3.4], [0.773, 3.099, 7.0], [7.012, 8.706, 7.356], [7.392, 1.569, 10.448], [6.869, 3.683, 2.585], [5.479, 0.368, 7.216], [8.668, 9.981, 5.866], [1.237, 3.663, 1.491], [3.996, 3.554, 3.183], [2.808, 0.421, 0.164], [1.682, 0.73, 8.584], [10.425, 8.613, 1.031], [5.238, 0.887, 2.033], [3.925, 8.662, 1.534], [1.569, 7.831, 6.48], [7.853, 6.781, 8.96], [6.422, 2.656, 7.609], [6.528, 5.757, 6.67], [7.552, 1.28, 3.893]], "Sn": [[2.322, 6.6, 5.025], [6.186, 1.033, 8.954], [9.254, 0.896, 4.825], [8.792, 9.818, 7.782], [4.486, 7.83, 3.363], [2.935, 4.664, 1.885], [0.415, 1.676, 2.152], [9.135, 7.904, 10.346], [7.446, 3.915, 6.319], [0.768, 4.696, 10.298], [9.543, 6.473, 4.448], [1.966, 1.251, 6.653]]}}, "structure_relaxed_by_dft": {"cubic_cell_side_angstrom": 10.611, "positions_angstrom": {"Ga": [[2.608, 4.282, 7.841], [6.02, 0.419, 3.69], [2.99, 1.788, 9.474], [8.374, 4.977, 9.467], [7.736, 7.017, 7.07], [0.704, 3.574, 5.148], [1.157, 7.497, 8.201], [8.692, 3.718, 2.959], [4.684, 6.119, 6.95], [9.196, 1.687, 10.408], [5.053, 2.115, 6.411], [1.265, 10.147, 10.023], [5.581, 4.453, 3.677], [9.921, 8.888, 2.742], [7.556, 6.651, 2.257], [3.36, 1.875, 3.707], [1.461, 9.293, 5.204], [5.166, 5.084, 9.952], [4.331, 10.377, 0.872], [3.168, 7.504, 0.177], [9.747, 2.77, 7.801]], "In": [[6.008, 2.704, 0.986], [4.846, 9.166, 6.345], [6.133, 8.173, 9.409]], "O": [[0.475, 0.257, 5.674], [2.939, 10.179, 6.1], [2.127, 6.002, 0.612], [9.088, 5.543, 2.505], [4.357, 4.887, 8.35], [8.024, 9.511, 9.588], [1.318, 5.681, 8.526], [2.185, 1.009, 2.666], [10.231, 2.689, 3.889], [0.699, 5.349, 4.64], [4.774, 2.041, 9.913], [10.285, 8.618, 8.633], [4.415, 7.175, 5.341], [4.844, 6.833, 10.446], [5.357, 10.014, 9.975], [5.896, 6.26, 3.066], [8.873, 2.379, 6.151], [7.412, 7.61, 0.742], [4.458, 4.194, 0.778], [5.598, 9.296, 4.174], [10.04, 0.087, 3.094], [2.177, 3.457, 9.512], [4.593, 7.749, 7.896], [8.394, 4.68, 4.708], [9.225, 1.072, 8.502], [8.751, 4.409, 7.739], [2.052, 8.443, 9.638], [9.275, 2.536, 1.56], [9.345, 6.977, 6.313], [9.89, 3.353, 9.68], [3.456, 2.403, 7.435], [3.211, 6.106, 3.198], [5.679, 3.666, 5.341], [2.66, 8.437, 4.032], [0.094, 0.705, 0.33], [9.774, 5.915, 10.364], [2.2, 2.497, 5.018], [3.044, 5.189, 6.247], [6.853, 4.405, 10.29], [4.707, 1.237, 4.769], [0.243, 8.063, 4.139], [8.404, 7.903, 3.386], [0.803, 3.118, 6.996], [6.987, 8.692, 7.319], [7.362, 1.546, 10.462], [6.852, 3.699, 2.578], [5.468, 0.363, 7.216], [8.616, 9.97, 5.827], [1.219, 3.648, 1.504], [3.982, 3.551, 3.199], [2.774, 0.401, 0.155], [1.633, 0.723, 8.553], [10.419, 8.615, 0.998], [5.186, 0.911, 2.056], [3.922, 8.642, 1.535], [1.576, 7.806, 6.458], [7.836, 6.772, 8.942], [6.437, 2.648, 7.618], [6.512, 5.737, 6.659], [7.555, 1.314, 3.86]], "Sn": [[2.322, 6.589, 4.997], [6.181, 1.015, 8.952], [9.243, 0.906, 4.806], [8.774, 9.807, 7.74], [4.492, 7.821, 3.357], [2.918, 4.643, 1.895], [0.421, 1.671, 2.137], [9.112, 7.902, 10.306], [7.436, 3.905, 6.314], [0.764, 4.694, 10.288], [9.529, 6.46, 4.432], [1.968, 1.234, 6.639]]}}, "run_times": ["melt and quench on the learned potential PET-MAD-S 1.6 (with VASP's single points, to correct its pressure), 6 runs (96 to 104 atoms): 2,915 to 5,508 s each on 16 vCPUs (AMD EPYC, Intel Xeon).", "r²SCAN+rVV10 relaxation in VASP, 6 runs (96 to 104 atoms): 606 to 3,387 s each on 16 vCPUs (AMD EPYC, Intel Xeon).", "r²SCAN response to a field in VASP, 4 runs (96 to 104 atoms): 2,799 to 3,646 s each on 16 vCPUs (AMD EPYC).", "r²SCAN+rVV10 force constants in VASP, 4 runs (96 to 104 atoms): 1,412 to 2,244 s each on 16 vCPUs (AMD EPYC, Intel Xeon).", "r²SCAN+rVV10 elastic constants in VASP, 6 runs (96 to 104 atoms): 2,354 to 3,216 s each on 16 vCPUs (AMD EPYC, Intel Xeon).", "HSE06 levels in VASP, 4 runs (96 to 104 atoms): 335 to 480 s each on 16 vCPUs (AMD EPYC, Intel Xeon).", "r²SCAN optical spectrum in VASP, 4 runs (96 to 104 atoms): 1,348 to 2,592 s each on 16 vCPUs (AMD EPYC, Intel Xeon)."]}